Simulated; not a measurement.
{"formula": "Sr2Tc2Si2C", "space_group": "C2/m", "property": "relaxed structure and formation energy", "method": {"name": "r²SCAN", "program": "dft", "known_error": "On alloys and other crystals with few anions or none in our tests, it missed measured formation enthalpies by 0.05 eV per atom and volumes by 1.5% on average. Its competing phases and elements may have used any of our builds. Put on one zero, their energies agreed within 0.13 meV per atom in nine of ten, but about one magnetic run in fifty ended in another state."}, "notes": ["A learned potential took the relaxation's first steps, and DFT finished it. No distortion of lower symmetry was looked for, except any that an order of spins or orbitals brings, so the crystal may be unstable against one.", "The hull is built from a list of measured and predicted phases of these elements, in the same method. Most of those were relaxed by a learned potential and then loosely by DFT, which in a few left the potential's cell as it was.", "In our tests the cohesive energies of 22 transition metals missed by 0.4 eV per atom on average, and a compound carries its elements' errors in proportion.", "The density takes Tc's mass number as 98.", "The states at the Fermi level are averaged over about 0.1 eV.", "Our list of phases has no other structure of this formula, so none was compared.", "Technetium has no stable isotope, so this crystal is radioactive."], "structure": {"cell": {"a": 11.406, "b": 4.201, "c": 7.514, "beta": 127.53}, "sites": [["Sr", "4i", 0.4366, 0, 0.6914], ["Tc", "4i", 0.1944, 0, 0.0813], ["Si", "4i", 0.1864, 0, 0.7543], ["C", "2a", 0, 0, 0]], "relaxed_in": "r²SCAN", "before_relaxation": {"source": "a calculated one from the Alexandria database", "space_group": "C2/m", "cell": {"a": 11.459, "b": 4.229, "c": 7.533, "beta": 128.11}, "sites": [["Sr", "4i", 0.4353, 0, 0.6914], ["Tc", "4i", 0.1957, 0, 0.0828], ["Si", "4i", 0.1824, 0, 0.7489], ["C", "2a", 0, 0, 0]]}}, "values": {"formation_energy_eV_per_atom": -0.441, "energy_above_hull_meV_per_atom": 0, "cohesive_energy_eV_per_atom": 5.16, "band_gap_eV": 0.0, "states_at_fermi_level_per_eV_per_atom": 0.57, "unenhanced_sommerfeld_coefficient_mJ_per_K2_per_mol_of_atoms": 1.35, "density_g_per_cm3": 5.11, "volume_Å3_per_atom": 20.4, "magnetic_order": "none", "dimensions_of_bonding": 3, "is_polar": false, "nearest_neighbours_Å": {"Tc–C": 1.91, "Tc–Si": 2.4, "Sr–C": 2.88}, "neighbours": {"Sr": "2 C at 2.88 Å (94° apart), 5 Si (1 at 3.16, 2 at 3.33 and 2 at 3.45 Å) and 6 Tc at 3.34 to 3.64 Å [1 more Si at 3.74 Å]", "Tc": "1 C at 1.91 Å, 3 Si at 2.40 Å, 2 Tc at 3.07 Å and 6 Sr at 3.34 to 3.64 Å", "Si": "3 Tc at 2.40 Å and 5 Sr (1 at 3.16, 2 at 3.33 and 2 at 3.45 Å) [1 more Sr at 3.74 Å]", "C": "2 Tc at 1.91 Å (180° apart) and 4 Sr at 2.88 Å [CTc₂Sr₄ octahedron, uneven bonds, angles 86 to 94°]"}, "shortest_distances_of_other_pairs_Å": {"Si–Si": 3.59, "Sr–Sr": 3.93}, "lowest_mixture_of_other_formulas": [{"formula": "Sr2Si", "space_group": "Pnma", "share_of_atoms": 0.286, "formation_energy_eV_per_atom": -0.463, "structure_is_from": "the Materials Project"}, {"formula": "Tc2Si", "space_group": "I4/mmm", "share_of_atoms": 0.286, "formation_energy_eV_per_atom": -0.428, "structure_is_from": "OQMD"}, {"formula": "Sr2C3", "space_group": "C2/m", "share_of_atoms": 0.238, "formation_energy_eV_per_atom": -0.172, "structure_is_from": "our own calculations"}, {"formula": "TcSi", "space_group": "P2_13", "share_of_atoms": 0.191, "formation_energy_eV_per_atom": -0.523, "structure_is_from": "the Materials Project"}], "energy_above_that_mixture_meV_per_atom": -46}, "notes_on_the_results": {"notes": ["The formation energy is relative to fcc Sr (ferromagnetic in r²SCAN, unlike the real metal; the moments lower that metal by about 8 meV per Sr atom), hcp Tc, diamond Si and graphite.", "No lower state came from starting with parallel or opposed spins."]}, "run_times": {"relaxation_and_ground_state": ["The learned potential PET-MAD, first guess at the structure, which DFT may not use (7 atoms): 10 s on 4 vCPUs (AMD EPYC).", "r²SCAN single point, 6 runs (7 atoms): from 5 s (240 k-points, light settings) to 12 s (240 k-points, spin-polarised, light settings) on 4 vCPUs (AMD EPYC), summing to 45 s.", "r²SCAN single point, 5 runs: from 4 s (7 atoms, 672 k-points) to 10 s (14 atoms, 120 k-points, spin-polarised, light settings) on 16 vCPUs, summing to 41 s.", "r²SCAN relaxation (7 atoms, 288 k-points, 5 steps): 8 s on 16 vCPUs (Intel Xeon).", "r²SCAN single point with band energies (7 atoms, 360 k-points, bands at 429 k-points): 6 s on 16 vCPUs (AMD EPYC).", "Together these used 18 vCPU-minutes."]}}